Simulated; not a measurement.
{"formula": "NaAg2F3", "space_group": "Pmmn", "property": "orbital make-up of the electronic states", "method": {"name": "r²SCAN, with Löwdin's projections of the states", "program": "our DFT code", "known_error": "In our tests on 61 crystals, our DFT code and VASP agreed within 0.05 eV on a centre and 1 point on a share nine times in ten, but another choice of orbitals often changes a share by 10 to 60% of itself, and typically moves a centre by 0.1 eV, or by 0.3 for an early metal's d and 0.7 for a metal's p."}, "notes": ["Our DFT code projects the states on free atoms' orbitals, made orthogonal by Löwdin's method, and our own script averages over energy, so counts and shares are approximate.", "A shell's centre is the mean energy of the middle 80% of its filled states, over all its element's atoms, and its marks are the means around their 10% and 90% points. Its count includes its share of the bonds, so a formally empty shell has one too.", "What a shell has below the lowest energy that is counted, as in the 2s bands of N, O and F, is left out, so its count can be short.", "Energies are from the valence-band top, and states are counted down to −12 eV. A shell may have gaps between its marks, so its centre is a mean and needn't be a level. Weight in a distant band can pull a mark far out, and the centre too.", "The shares of the highest filled and the lowest empty state are means over any states that are degenerate with them. Those within 0.3 eV can differ, since a flatter band nearby can outweigh that state.", "The remaining notes are on the crystal's structure and ground state.", "r²SCAN puts Cu's and Ag's filled d levels too high, so such a compound's gap is typically 1 to 2 eV too narrow, and can close."], "caution": "Some of these results are doubtful; see the notes after them.", "values": {"filled_shells": {"Ag 4d": {"electrons_per_atom": 9.9, "centre_eV": -1.54, "lower_mark_eV": -3.6, "upper_mark_eV": -0.6}, "F 2p": {"electrons_per_atom": 5.7, "centre_eV": -3.67, "lower_mark_eV": -4.7, "upper_mark_eV": -1.3}}, "shares_within_0.3_eV_of_the_valence_band_top_percent": {"Ag 4d": 68, "F 2p": 31, "the rest": 1}, "shares_within_0.3_eV_of_the_conduction_band_bottom_percent": {"F 2p": 8, "Ag 4d": 6, "the rest": 86}, "shares_of_the_highest_filled_state_percent": {"Ag 4d": 67, "F 2p": 33, "the rest": 1}, "shares_of_the_lowest_empty_state_percent": {"Ag 4d": 7, "F 2p": 5, "the rest": 88}}, "structure": {"origin_choice": 2, "cell": {"a": 3.239, "b": 10.715, "c": 4.731}, "sites": [["Na", "2a", 0.25, 0.25, 0.1863], ["Ag", "4e", 0.25, 0.5746, 0.3106], ["F", "2a", 0.25, 0.25, 0.6855], ["F", "4e", 0.25, 0.6029, 0.8154]], "relaxed_in": "r²SCAN", "starting_structure": "a calculated one from the Alexandria database"}, "ground_state": {"method": "r²SCAN", "program": "our DFT code", "energy_above_hull_meV_per_atom": 10, "magnetic_order": "none"}, "notes_on_the_results": {"notes": ["The rest of the states lies in shells that aren't named, such as most elements' outer s, or in no orbital, as between the atoms. At the conduction-band bottom it is so large that the named shells are a poor description. Most metals' empty p shells aren't projected on, so their neighbours' counts and shares take in part of that weight."]}, "run_times": {"this_property": ["Our DFT code, r²SCAN single point with density of states (12 atoms, 162 k-points, 1,224-point k-mesh for the density of states): 15 s on 16 vCPUs (AMD EPYC)."]}}